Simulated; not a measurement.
{"material": "amorphous SiO₂/largely crystalline HfO₂ with an oxide layer of 75% Dy and 25% Lu", "family": "dipole layers between amorphous silica and largely crystalline hafnia", "design": {"dopant": "Dy", "codopant": "Lu", "share": 25}, "added_cations_1e14_per_cm2": {"Dy": 5.44, "Lu": 1.81}, "method": "Learned potentials made this structure. NEP89 quenched the two films, and PET-MAD relaxed them, and then, with every mass set to 25 u, melted the middle of the stack at 5000 K, held it at 3200 K for 4.5 ps, cooled it to 1400 K in 9 ps and then to 100 K, and relaxed it. r²SCAN in our DFT code at 500 eV (PAW, Γ point, dipole correction) then relaxed it for up to 12 steps, towards 0.12 eV/Å. Atoms tagged 0 stayed where the potentials put them, and those tagged 2 moved as one body. The undoped stacks' and crystalline oxides' values were calculated beforehand in our DFT code, with the same PAW files. A threshold shift is the vacuum step of a blank, which is the same stack with a layer of HfO₂, less this stack's. The learned potential is poor for open 4f shells, so it melted Y in place of Dy, and only the DFT relaxation tells the two apart. There Dy is trivalent, with its 4f electrons held in the core, so their levels are left out of the gap.", "check_against_measurements": "This method missed its check: for six elements, differences between mean shifts were 0.32 V off, where 0.25 was allowed and predicting no change gives 0.44. That supports a large change's direction, and not its size. The other quantities are unchecked. Measured with Dy alone, in other stacks: about −0.25 V from a 1 nm cap, of which an unknown share reached the interface (Van Elshocht et al., Journal of Vacuum Science and Technology B 27, 209, 2009). No measured shift was compared for Lu.", "limits": "There is no silicon channel, gate metal or fixed charge, and the layer was put at the interface by hand. The potentials have no explicit long-range electrostatics. PET-MAD's energies favour large dipoles more than r²SCAN's do, so it probably exaggerates differences between layers. The slab's free faces can set its gap. The melt's height is fixed by an assumed volume for each oxide, which the added thickness mostly repeats.", "note": "This is one small glass. Its step scatters from glass to glass by 0.6 to 1.2 V, depending on the layer, so only the mean of many is a prediction. A state's shares are as our DFT code divides it among the atoms, and another division would give other shares.", "caution": "Some of these results are doubtful; see the notes after them.", "zero_of_the_shifts": "The blank only adds HfO₂ to HfO₂, which should shift nothing, yet its vacuum step lies 0.26 ± 0.05 V from that of the stack with no layer, for an unknown cause. So the zero of these shifts is unsure by about that much, and those from the blank were mostly more negative than the measured ones.", "threshold_shift_of_all_cells_V": {"mean": -0.38, "standard_error": 0.07, "cells": 128, "mean_from_the_stack_with_no_layer": -0.116}, "r2SCAN": {"vacuum_step_hafnia_less_silica_eV": -2.566, "slab_gap_eV": 3.342, "highest_filled_state_shares": {"O": 0.94, "Si": 0.03, "Hf": 0.0, "Lu": 0.0, "Dy": 0.03}, "lowest_empty_state_shares": {"O": 0.4, "Si": 0.0, "Hf": 0.6, "Lu": 0.0, "Dy": 0.0}, "threshold_shift_V": 0.643, "largest_force_left_eV_per_angstrom": 0.476, "dopants": {"Dy": {"effective_coordination_number": 5.23, "oxygen_bond_angstrom": 2.259, "share_of_its_oxygens_on_Si": 0.72, "share_of_its_oxygens_on_Hf": 0.36}, "Lu": {"effective_coordination_number": 5.78, "oxygen_bond_angstrom": 2.245, "share_of_its_oxygens_on_Si": 0.67, "share_of_its_oxygens_on_Hf": 0.67}}, "Si_O_Si_bridges": 36, "oxygens_on_one_Si": 24, "O_O_bonds": 0}, "structure_from_the_learned_potentials": {"cell_angstrom": [10.5, 10.5, 29.0], "elements": "O O O O O Si O Si O O O O Si O Si O Si O Si O O O O Si O Si Si Si O Si O O O Si O Si Si O Si Si O O Si O O Si O Si O O O O O O O Si Si O O O O Si O O O O O O Si O O Si O O O O Hf O Hf Hf Hf Hf O O O O O O O Hf O O O O O O Hf O Hf Hf O O O O O O Hf O O O O Hf O Hf O O O Hf O Hf O O O O Hf O O O O O Hf Hf Hf O O Hf Hf O O Hf O Hf Hf Hf Lu Dy O O O O O Dy O O O Lu O O O Dy Dy Dy O Dy", "tags": "11101000101010011001111111101001000111111101001000110011101000000100001011211122222121222121112122121111212211212121222222112212221211111211211211111111111111111111", "positions_angstrom": [[3.601, 2.114, 10.106], [2.435, 7.734, 9.907], [6.763, 2.236, 18.296], [7.817, 4.798, 7.954], [0.42, 2.44, 14.271], [1.522, 1.25, 6.203], [5.402, 3.393, 7.697], [4.64, 0.647, 6.334], [6.294, 7.837, 13.587], [2.52, 8.545, 5.383], [4.426, 4.678, 9.729], [1.077, 5.396, 6.684], [4.396, 0.738, 9.468], [9.558, 6.74, 7.915], [8.636, 4.002, 6.798], [9.29, 1.352, 9.429], [3.041, 7.869, 11.44], [3.071, 0.876, 6.089], [10.462, 2.067, 8.557], [6.718, 3.376, 10.612], [10.238, 3.199, 11.876], [7.508, 2.255, 15.74], [4.528, 8.386, 11.34], [0.382, 4.068, 10.563], [0.511, 0.582, 12.377], [0.469, 3.798, 16.955], [7.287, 9.109, 13.877], [1.106, 8.886, 6.1], [7.703, 6.79, 9.748], [4.436, 5.568, 5.702], [0.708, 10.421, 5.64], [1.854, 8.827, 12.203], [4.964, 9.688, 5.701], [10.241, 6.297, 6.496], [1.336, 2.779, 5.598], [6.665, 1.546, 14.486], [5.625, 1.595, 19.234], [0.525, 9.176, 14.388], [3.088, 3.217, 11.227], [1.365, 9.991, 13.232], [1.94, 4.426, 11.019], [9.777, 5.069, 9.958], [2.011, 4.146, 6.23], [3.221, 9.148, 17.505], [1.316, 8.785, 7.727], [4.153, 4.334, 8.182], [5.972, 5.774, 11.671], [5.995, 3.208, 6.173], [0.04, 7.7, 5.718], [4.352, 5.691, 7.323], [0.857, 2.923, 9.568], [5.194, 2.211, 14.898], [7.597, 3.036, 6.067], [9.241, 5.176, 5.828], [3.15, 10.161, 9.369], [0.69, 2.157, 12.736], [5.554, 4.39, 10.939], [9.753, 3.099, 7.539], [6.532, 10.434, 14.51], [5.626, 4.54, 5.308], [3.855, 8.33, 7.622], [4.02, 8.399, 5.992], [4.667, 7.1, 5.256], [5.421, 1.825, 5.569], [1.115, 1.322, 7.748], [5.707, 0.46, 10.367], [2.792, 3.655, 7.583], [5.012, 0.698, 7.919], [2.661, 8.774, 8.644], [3.067, 4.83, 5.188], [4.407, 3.791, 12.021], [8.626, 5.834, 8.884], [8.332, 8.689, 15.093], [5.362, 2.975, 20.09], [2.201, 2.024, 23.811], [10.119, 5.563, 13.856], [3.603, 9.254, 19.375], [5.512, 8.48, 19.382], [7.45, 8.422, 23.384], [2.199, 5.836, 22.288], [0.45, 8.423, 23.386], [0.45, 3.172, 23.386], [7.451, 6.949, 21.996], [1.729, 8.324, 19.625], [0.45, 9.674, 21.801], [6.193, 0.421, 20.168], [0.451, 1.7, 21.996], [5.701, 7.277, 23.81], [0.451, 4.424, 21.803], [3.736, 4.592, 19.708], [9.198, 9.716, 23.757], [2.322, 2.428, 12.508], [2.15, 0.391, 19.865], [8.084, 10.254, 17.86], [9.199, 2.024, 23.81], [8.971, 3.084, 19.439], [3.951, 8.422, 23.387], [7.449, 1.699, 21.996], [5.859, 6.647, 18.221], [5.699, 5.836, 22.288], [4.344, 0.823, 18.63], [6.84, 4.747, 14.545], [3.821, 6.278, 18.556], [5.758, 5.562, 20.109], [2.2, 7.275, 23.812], [9.489, 5.585, 20.13], [5.699, 0.586, 22.285], [9.2, 7.275, 23.811], [2.304, 7.544, 15.497], [1.937, 5.624, 20.208], [3.948, 4.422, 21.805], [0.346, 6.832, 19.197], [7.45, 9.673, 21.8], [0.308, 3.853, 19.85], [3.948, 9.672, 21.802], [2.442, 1.127, 16.493], [2.198, 9.717, 23.76], [2.199, 0.587, 22.286], [0.45, 6.95, 21.997], [9.2, 0.587, 22.285], [5.7, 2.026, 23.81], [5.699, 4.468, 23.762], [7.484, 2.048, 13.169], [9.182, 0.381, 20.163], [7.45, 3.171, 23.386], [3.95, 1.7, 21.997], [0.282, 9.93, 17.424], [3.95, 6.948, 22.0], [7.448, 4.423, 21.803], [2.197, 4.466, 23.763], [7.164, 3.967, 19.661], [9.2, 5.836, 22.287], [0.33, 9.92, 19.57], [9.494, 3.687, 16.393], [9.492, 8.371, 19.626], [9.018, 8.624, 16.914], [2.641, 1.912, 18.306], [9.199, 4.465, 23.759], [6.823, 4.806, 17.878], [7.533, 9.346, 19.588], [5.7, 9.717, 23.759], [1.926, 9.594, 16.045], [5.868, 4.008, 15.983], [3.95, 3.171, 23.387], [2.933, 2.421, 14.793], [1.054, 7.032, 13.73], [5.263, 6.187, 16.363], [2.979, 6.639, 12.544], [0.557, 2.462, 18.001], [0.687, 4.95, 18.133], [1.746, 3.96, 16.022], [7.589, 1.434, 10.918], [10.411, 7.266, 17.312], [4.058, 4.459, 15.034], [2.523, 0.112, 14.202], [8.714, 1.838, 17.532], [3.806, 3.549, 17.91], [2.226, 3.107, 19.944], [7.81, 9.46, 12.368], [5.066, 6.048, 13.622], [6.595, 7.935, 11.2], [3.044, 5.783, 16.547], [7.556, 7.766, 18.054], [8.958, 3.847, 14.178]]}, "structure_after_r2SCAN": {"cell_angstrom": [10.5, 10.5, 29.0], "elements": "O O O O O Si O Si O O O O Si O Si O Si O Si O O O O Si O Si Si Si O Si O O O Si O Si Si O Si Si O O Si O O Si O Si O O O O O O O Si Si O O O O Si O O O O O O Si O O Si O O O O Hf O Hf Hf Hf Hf O O O O O O O Hf O O O O O O Hf O Hf Hf O O O O O O Hf O O O O Hf O Hf O O O Hf O Hf O O O O Hf O O O O O Hf Hf Hf O O Hf Hf O O Hf O Hf Hf Hf Lu Dy O O O O O Dy O O O Lu O O O Dy Dy Dy O Dy", "tags": "11101000101010011001111111101001000111111101001000110011101000000100001011211122222121222121112122121111212211212121222222112212221211111211211211111111111111111111", "positions_angstrom": [[3.647, 2.034, 10.044], [2.514, 7.636, 9.814], [7.593, 2.64, 17.774], [7.817, 4.798, 7.954], [0.296, 2.401, 14.173], [1.522, 1.25, 6.203], [5.402, 3.393, 7.697], [4.64, 0.647, 6.334], [6.65, 8.266, 13.091], [2.52, 8.545, 5.383], [4.258, 4.514, 9.782], [1.077, 5.396, 6.684], [4.402, 0.671, 9.452], [9.558, 6.74, 7.915], [8.636, 4.002, 6.798], [9.307, 1.304, 9.362], [2.984, 7.769, 11.366], [3.071, 0.876, 6.089], [10.462, 2.067, 8.557], [6.614, 3.366, 10.493], [10.282, 3.252, 11.794], [7.969, 2.699, 15.273], [4.492, 8.272, 11.52], [0.401, 4.132, 10.506], [0.541, 0.61, 12.203], [1.02, 4.334, 16.18], [7.624, 9.518, 13.384], [1.106, 8.886, 6.1], [7.702, 6.868, 9.69], [4.436, 5.568, 5.702], [0.708, 10.421, 5.64], [1.732, 8.715, 12.026], [4.964, 9.688, 5.701], [10.241, 6.297, 6.496], [1.336, 2.779, 5.598], [7.074, 1.882, 14.143], [6.348, 2.027, 18.582], [0.834, 9.395, 14.356], [3.088, 3.304, 10.966], [1.486, 10.034, 12.951], [1.947, 4.542, 10.848], [9.739, 5.061, 9.914], [2.011, 4.146, 6.23], [4.047, 9.65, 16.888], [1.316, 8.785, 7.727], [4.153, 4.334, 8.182], [5.856, 5.854, 11.473], [5.995, 3.208, 6.173], [0.04, 7.7, 5.718], [4.352, 5.691, 7.323], [0.857, 2.935, 9.551], [5.65, 2.608, 14.51], [7.597, 3.036, 6.067], [9.241, 5.176, 5.828], [3.138, 10.119, 9.405], [0.701, 2.169, 12.658], [5.527, 4.388, 10.962], [9.753, 3.099, 7.539], [6.918, 10.771, 14.209], [5.626, 4.54, 5.308], [3.855, 8.33, 7.622], [4.02, 8.399, 5.992], [4.667, 7.1, 5.256], [5.421, 1.825, 5.569], [1.115, 1.322, 7.748], [5.723, 0.188, 10.282], [2.792, 3.655, 7.583], [5.012, 0.698, 7.919], [2.661, 8.774, 8.644], [3.067, 4.83, 5.188], [4.363, 3.685, 11.993], [8.626, 5.834, 8.884], [8.795, 9.032, 14.401], [6.048, 3.424, 19.392], [2.896, 2.404, 23.112], [10.288, 5.832, 13.256], [4.32, 9.608, 18.746], [6.26, 8.897, 18.726], [8.146, 8.801, 22.686], [2.894, 6.215, 21.59], [1.145, 8.802, 22.688], [1.146, 3.551, 22.688], [8.146, 7.328, 21.298], [2.419, 8.693, 18.904], [1.145, 10.053, 21.103], [6.85, 0.808, 19.496], [1.146, 2.08, 21.298], [6.396, 7.656, 23.112], [1.146, 4.803, 21.105], [4.46, 4.992, 19.036], [9.893, 10.095, 23.059], [2.27, 2.546, 12.295], [2.885, 0.77, 19.19], [8.846, 10.69, 17.098], [9.894, 2.404, 23.111], [9.752, 3.51, 18.79], [4.646, 8.801, 22.689], [8.144, 2.079, 21.297], [6.571, 7.116, 17.554], [6.395, 6.215, 21.59], [5.087, 1.329, 17.886], [7.238, 5.17, 13.995], [4.537, 6.762, 18.032], [6.493, 5.977, 19.452], [2.895, 7.655, 23.114], [10.191, 6.012, 19.415], [6.394, 0.966, 21.587], [9.895, 7.654, 23.113], [3.102, 7.966, 14.992], [2.602, 5.995, 19.513], [4.643, 4.801, 21.106], [0.999, 7.256, 18.452], [8.145, 10.052, 21.102], [1.074, 4.29, 19.12], [4.643, 10.051, 21.104], [3.146, 1.616, 15.726], [2.893, 10.096, 23.062], [2.894, 0.966, 21.588], [1.146, 7.329, 21.299], [9.895, 0.966, 21.586], [6.395, 2.405, 23.112], [6.394, 4.847, 23.064], [7.796, 2.295, 12.771], [9.87, 0.766, 19.466], [8.145, 3.551, 22.688], [4.645, 2.079, 21.299], [1.05, 10.382, 16.861], [4.645, 7.328, 21.302], [8.143, 4.802, 21.105], [2.892, 4.846, 23.065], [7.922, 4.39, 18.971], [9.896, 6.215, 21.589], [1.046, 10.321, 18.916], [9.96, 4.31, 15.903], [10.191, 8.775, 18.904], [9.778, 9.126, 16.086], [3.343, 2.291, 17.568], [9.895, 4.844, 23.061], [7.436, 5.237, 17.222], [8.261, 9.771, 18.82], [6.396, 10.097, 23.061], [2.666, 9.982, 15.486], [6.361, 4.473, 15.467], [4.645, 3.55, 22.689], [3.572, 3.071, 14.063], [1.232, 7.106, 13.757], [5.801, 6.673, 15.781], [2.915, 6.547, 12.434], [1.286, 2.989, 17.171], [1.474, 5.424, 17.389], [2.087, 4.679, 15.023], [7.631, 1.436, 10.718], [11.07, 7.647, 16.509], [4.551, 4.93, 14.562], [2.863, 0.137, 13.563], [9.493, 2.287, 16.817], [4.404, 4.038, 17.181], [2.937, 3.48, 19.235], [7.956, 9.945, 11.843], [5.175, 6.727, 13.302], [6.581, 8.379, 10.795], [3.597, 6.21, 16.105], [8.278, 8.231, 17.289], [9.178, 4.155, 13.693]]}, "notes_on_the_results": {"known_limit": "Where our DFT code holds a lanthanide's 4f shell in the core, it uses pslibrary's PAW files with an added f projector. That projector was set by agreement with VASP, so a repeat in VASP isn't wholly independent. "}, "run_times": ["melt and quench of 2 cells with the learned potential PET-MAD, 64 runs (164 atoms): 1,991 to 6,834 s each on 4 vCPUs (AMD EPYC, Intel Xeon).", "r²SCAN relaxation in our DFT code, 128 runs (164 atoms): 151 to 884 s each on 16 vCPUs (AMD EPYC, Intel Xeon).", "HSE06 single point in our DFT code, 4 runs (164 atoms): 485 to 964 s each on 16 vCPUs (AMD EPYC, Intel Xeon)."]}